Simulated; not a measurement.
{"formula": "Y2MgRh5Ge2", "space_group": "P4/mbm", "property": "electric field gradients and quadrupole couplings", "method": {"name": "r²SCAN", "program": "dft", "known_error": "In our tests on 74 crystals, 83 quadrupole couplings of various elements lay typically 10% from the measured ones, and within 25% four times in five, though small ones can be far off."}, "notes": ["The gradients are for atoms at rest. Vzz is the tensor's principal value of largest size. A coupling is the size of eQVzz/h, for the isotope's tabulated quadrupole moment Q (Stone, IAEA, INDC(NDS)-0833, 2021). A site's number counts its element's sites in the structure's order."], "caution": "Some of these results are doubtful; see the notes after them.", "structure": {"cell": {"a": 9.84, "c": 3.514}, "sites": [["Y", "4g", 0.1737, 0.6737, 0], ["Mg", "2a", 0, 0, 0], ["Rh", "2c", 0, 0.5, 0.5], ["Rh", "8j", 0.0681, 0.2123, 0.5], ["Ge", "4g", 0.3748, 0.8748, 0]], "relaxed_in": "r²SCAN", "starting_structure": "a calculated one from the Alexandria database"}, "values": {"sites": {"Y": {"Vzz_1e21_V_per_m2": 4.84, "asymmetry": 0.95}, "Mg": {"Vzz_1e21_V_per_m2": -0.05, "asymmetry": 0.0, "Vzz_axis": "along c", "isotope": "25Mg", "quadrupole_coupling_size_MHz": 0.231, "highest_NQR_line_MHz": 0.069}, "Rh1": {"Vzz_1e21_V_per_m2": -4.57, "asymmetry": 0.52}, "Rh2": {"Vzz_1e21_V_per_m2": 3.89, "asymmetry": 0.51}, "Ge": {"Vzz_1e21_V_per_m2": -2.85, "asymmetry": 0.31, "isotope": "73Ge", "quadrupole_coupling_size_MHz": 13.5, "highest_NQR_line_MHz": 2.24}}}, "ground_state": {"method": "r²SCAN", "program": "dft", "energy_above_hull_meV_per_atom": 36, "magnetic_order": "none"}, "notes_on_the_results": {"notes": ["At Mg, a coarser mesh of k-points changes the gradient by 21%.", "At Y, Rh1, Rh2 and Ge, a coarser mesh of k-points may change the gradient by up to a quarter, or by 0.04 × 10²¹ V/m² where it is small.", "Where the asymmetry is near 1, Vzz's sign and axis say little."]}, "run_times": {"this_property": ["r²SCAN single point with electric field gradients, 2 runs (20 atoms): 20 s (550 k-points) and 29 s (252 k-points) on 16 vCPUs (Intel Xeon)."]}}